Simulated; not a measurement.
{"formula": "HgIn4P4S", "space_group": "R3m", "property": "point defect", "of": {"defect": "P vacancy", "site": ["P", "3a", 0, 0, 0.0481]}, "method": {"name": "r²SCAN+rVV10 supercell at one k-point, searched from several starting structures in PBEsol, corrected for its size, and set against HSE06's band edges", "program": "VASP 6.6.1, with our DFT code for the band edges and the permittivity, and pydefect 0.10.1 for the correction", "known_error": "Seven anion vacancies' levels were 0.6 eV from measured ones on average; formation energies were 0.5 eV off for Schottky and Frenkel pairs, nearly all in halides, and a like calculation of neutral oxygen vacancies was 0.8 eV off."}, "notes": ["Charges from +3 to −3 were calculated, in a supercell of 70 atoms whose images lie 11.0 Å apart. There, at one mean-value k-point, away from Γ, VASP relaxed 21 defect structures with PBEsol, and then, with r²SCAN+rVV10, the best at each charge that the defect held. A relaxation stops, often at its first step in the second functional, once it is predicted to gain under 4 meV more in the first or 8 meV in the second, and that gain is counted. One that runs out of steps may have up to 50 meV left. The size correction (after Kumagai and Oba) uses a static permittivity of 13.1 to 15.1 by axis. Of three sites it is on the one that is lowest at a charge of +3, by 0.45 and 0.60 eV in PBEsol. Its other charges were started only there, and on another site its levels may differ. Of the four sites that P has, only three were calculated.", "Only the nearest neighbours are listed, so longer bonds may be left out.", "The remaining notes are on the crystal's structure and ground state.", "Without spin–orbit coupling, a narrow gap in r²SCAN+rVV10 of a compound of Sb, Te, Hg or Tl can be too wide as well as too narrow."], "caution": "Some of these results are doubtful; see the notes after them.", "values": {"host_band_gap_eV": 1.17, "stable_charges": null, "transition_levels": [{"charges": "+3/+2", "above_valence_band_eV": null, "below_conduction_band_eV": null}], "formation_energy_with_fermi_level_at_valence_band_top_eV": {"+3": 1.16, "+2": null}, "formation_energy_with_fermi_level_in_mid_gap_eV": null, "growth_for_these_energies": {"favours_the_defect": "most", "chemical_potentials_from_elements_at_0_K_eV": {"P": 0.0}, "in_equilibrium_with": ["the phases into which the crystal would decompose, in its place", "elemental P"]}}, "structure": {"cell": {"a": 4.158, "c": 51.099}, "sites": [["Hg", "3a", 0, 0, 0], ["In", "3a", 0, 0, 0.1974], ["In", "3a", 0, 0, 0.3976], ["In", "3a", 0, 0, 0.5969], ["In", "3a", 0, 0, 0.7975], ["P", "3a", 0, 0, 0.0481], ["P", "3a", 0, 0, 0.2474], ["P", "3a", 0, 0, 0.4477], ["P", "3a", 0, 0, 0.8475], ["S", "3a", 0, 0, 0.6455]], "relaxed_in": "r²SCAN+rVV10", "starting_structure": "a calculated one, made by putting other elements into a structure from the Materials Project or the Crystallography Open Database and relaxing it with the learned potential PET-OMat"}, "ground_state": {"method": "r²SCAN+rVV10", "program": "our DFT code", "energy_above_hull_meV_per_atom": 26, "magnetic_order": "none"}, "notes_on_the_results": {"notes": ["Aligned by the mean electrostatic potential, HSE06's valence-band top lies 0.24 eV below r²SCAN+rVV10's, and its conduction-band bottom 0.16 eV above r²SCAN+rVV10's, whose gap is 0.77 eV with the supercell's settings. These values leave out spin–orbit coupling, which narrows the ground state's gap by 0.04 eV. Unless it is said below, a deep level stays put while those edges move, so its depth changes by that edge's shift.", "The level (+3/+2) isn't settled: at a charge of +2, the search for a trapped electron found only one that has at most a quarter of its orbital on any one atom, and whose depth this method can't give. Such a carrier can still be a small polaron that one atom shares with its neighbours. By r²SCAN or r²SCAN+rVV10, with the self-interaction taken out, most that we examined had over two thirds of their orbital on seven atoms. Whatever that state's energy, the charges +3 and +1 cross 0.09 eV above the valence-band top and 1.07 eV below the conduction-band bottom.", "At a charge of +3, its nearest Hg (at first 2.46 Å away) moves about 0.9 Å outwards, and its 3 nearest In (at first 2.54 Å away) move about 0.5 Å outwards. At a charge of +1, one Hg atom nearby moves 1.2 Å towards the site, and then has 3 S at 3.04 to 3.10 Å and 3 In at 3.22 to 3.52 Å. At a charge of −1, one Hg atom nearby moves 1.2 Å, and then has 1 In at 2.79 Å and 2 S at 2.82 Å.", "These energies put the crystal 26 meV per atom above its competing phases of other formulas, which is within the functional's error, so it is taken as level with them, which narrows the chemical potentials' range or fixes them.", "The following capture's numbers are only for information, and aren't settled, since the energy of one of its two charges isn't. At a charge of −1 the defect can capture a hole from the valence-band top, which frees 0.68 eV. The atoms then move, by 9.1 amu^½ Å in mass-weighted distance, and give 0.38 eV to phonons, so the emission peaks at 0.30 eV. Of that relaxation, 0.05 eV is the correction for the cell's size, mostly for the ions' polarisation beyond it. The motion and its forces are only those within the cell. By the forces that set off that motion, the phonons' mean energy is 16 meV, and so the Huang–Rhys factor is 24. That makes the band 0.18 eV wide at half its height in the cold, and 0.33 eV at 300 K. The two states' parabolas cross 0.06 eV up, which is the classical barrier to capture without light. Any error in HSE06's gap passes into these energies. This capture is at the level (0/−1), 0.68 eV above the valence-band top and 0.49 eV below the conduction-band bottom. That isn't among the levels above, since the state at a charge of 0 misses being stable by 0.18 eV where it comes nearest. In that state, with one unpaired electron and 44% of the atoms' spin on two In and one Hg, one Hg atom nearby moves 1.1 Å towards the site, and then has 3 S at 2.92 to 3.25 Å and 3 In at 2.96 to 3.34 Å.", "These further numbers aren't settled. A state at a charge of +2 isn't counted, since a carrier might trap itself more deeply. If it is counted, then by r²SCAN+rVV10's own states, at +3, +2, +1, 0, −1, −2 and −3, the metastable (+3/+2) lies 0.43 eV above the valence-band top. At a charge of +2 the search for a trapped electron found one that is bound by 0.68 eV, but only 24% of it lies on its leading atom.", "With the Fermi level at the valence-band top, S on P's site and a distant vacancy of S together cost 1.5 eV less, so there this vacancy may turn into such a pair. Whether a charge more negative than +2 is stable isn't known, since that turns on an energy that this method can't give.", "These numbers aren't settled, and are only for information. The charges that came out stable are +3, +1 and −1. With the Fermi level at the valence-band top, the formation energy came out at 2.27 eV or less at a charge of +2, 1.34 eV at +1, 2.37 eV at 0, 3.05 eV at −1, 4.85 eV at −2 and 6.52 eV at −3. A bound isn't a run's energy, but that of the next charge with a weakly bound carrier added. Counted from the valence-band top, the runs put the level (+3/+1) at 0.09 eV and the level (+1/−1) at 0.85 eV. In mid-gap the formation energy came out at 1.93 eV."]}, "run_times": {"this_property": ["Our DFT code, r²SCAN single point, 2 runs (10 atoms): 12 s (49 k-points) and 19 s (196 k-points) on 4 vCPUs (AMD EPYC).", "Our DFT code, r²SCAN single point with band energies, 2 runs (10 atoms, 121 k-points): 11 s (bands at 3 k-points) and 28 s (bands at 72 k-points) on 4 vCPUs (AMD EPYC).", "Our DFT code, HSE06 single point with band energies (10 atoms, 100 k-points, bands at 1 k-point): 29 min on 16 vCPUs (AMD EPYC).", "Our DFT code, r²SCAN single point with band energies (10 atoms, 100 k-points, bands at 4 k-points): 9 s on 4 vCPUs (AMD EPYC).", "Our DFT code, r²SCAN DFPT Γ-point phonons, permittivity and Born charges with their ground state (10 atoms, 121 k-points, 800-point k-mesh for the density and further k-points of its own for the field's response): 1.8 min on 16 vCPUs (AMD EPYC).", "pydefect, finite-size charge corrections, 32 runs: 2 to 8 s each on 4 vCPUs (Intel Xeon), summing to 2.0 min.", "Its runs, timed or not, include those on the perfect crystal, and any on an element, but not those behind its hull of competing phases."]}}